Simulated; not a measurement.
{"formula": "Y3Zn2Si4", "space_group": "C2/m", "property": "orbital make-up of the electronic states", "method": {"name": "r²SCAN, with Löwdin's projections of the states", "program": "our DFT code", "known_error": "In our tests on 61 crystals, our DFT code and VASP agreed within 0.05 eV on a centre and 1 point on a share nine times in ten, but another choice of orbitals often changes a share by 10 to 60% of itself, and typically moves a centre by 0.1 eV, or by 0.3 for an early metal's d and 0.7 for a metal's p."}, "notes": ["Our DFT code projects the states on free atoms' orbitals, made orthogonal by Löwdin's method, and our own script averages over energy, so counts and shares are approximate.", "A shell's centre is the mean energy of the middle 80% of its filled states, over all its element's atoms, and its marks are the means around their 10% and 90% points. Its count includes its share of the bonds, so a formally empty shell has one too.", "In our tests against measurement (in arXiv:1505.05245 and arXiv:2007.11150), r²SCAN put the d states of Zn and Cd 1.6 to 3.2 eV too high.", "Energies are from the Fermi level, and states are counted down to −17 eV. A shell may have gaps between its marks, so its centre is a mean and needn't be a level. Weight in a distant band can pull a mark far out, and the centre too.", "Densities of states are of both spins, and are converged to about 5%, except beside narrow peaks and in dips. Those at the Fermi level are averaged over about 0.1 eV, so beside a steep edge they take in its tail.", "The rest of the states lies in shells that aren't named, such as most elements' outer s, or in no orbital, as between the atoms. Most metals' empty p shells aren't projected on, so their neighbours' counts and shares take in part of that weight.", "The d shell of Y is wide enough to take in part of the neighbours' states, so its weight in the filled states and at the Fermi level can be too high."], "values": {"filled_shells": {"Y 4d": {"electrons_per_atom": 2.4, "centre_eV": -2.48, "lower_mark_eV": -7.8, "upper_mark_eV": -0.4}, "Zn 3d": {"electrons_per_atom": 9.9, "centre_eV": -8.16, "lower_mark_eV": -8.6, "upper_mark_eV": -7.7}, "Si 3p": {"electrons_per_atom": 3.2, "centre_eV": -3.66, "lower_mark_eV": -7.6, "upper_mark_eV": -1.5}}, "states_at_the_fermi_level_per_eV_per_atom": 0.26, "mean_states_per_eV_per_atom_in_ranges_from_the_fermi_level": {"−1.5 to 0 eV": 0.34, "−0.3 to 0 eV": 0.33, "0 to 0.3 eV": 0.24, "0 to 1.5 eV": 0.34}, "shares_at_the_fermi_level_percent": {"Y 4d": 67, "Si 3p": 16, "Zn 3d": 1, "the rest": 16}, "states_at_the_fermi_level_per_eV_per_atom_of_its_element": {"Y 4d": 0.51, "Zn 3d": 0.009, "Si 3p": 0.092}}, "structure": {"cell": {"a": 10.704, "b": 4.067, "c": 8.05, "beta": 100.4}, "sites": [["Y", "2a", 0, 0, 0], ["Y", "4i", 0.3341, 0, 0.3295], ["Zn", "4i", 0.3904, 0, 0.7211], ["Si", "4i", 0.0592, 0, 0.3915], ["Si", "4i", 0.2803, 0, 0.9458]], "relaxed_in": "r²SCAN", "starting_structure": "a calculated one from the Alexandria database"}, "ground_state": {"method": "r²SCAN", "program": "our DFT code", "energy_above_hull_meV_per_atom": 0, "magnetic_order": "none"}, "notes_on_the_results": {"notes": ["Within 1.5 eV of the Fermi level the density of states, per eV and atom and averaged over about 0.1 eV, is highest (0.59) at +1.30 eV. Within 1.5 eV of the Fermi level it is lowest (0.13) at +0.55 eV."]}, "run_times": {"this_property": ["Our DFT code, r²SCAN single point with density of states (9 atoms, 405 k-points, 2,601-point k-mesh for the density of states): 68 s on 16 vCPUs (Intel Xeon)."]}}